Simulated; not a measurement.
{"formula": "Ti3InCN", "space_group": "P-3m1", "property": "relaxed structure and formation energy", "method": {"name": "r²SCAN", "program": "dft", "known_error": "On alloys and other crystals with few anions or none in our tests, it missed measured formation enthalpies by 0.05 eV per atom and volumes by 1.5% on average. Its competing phases and elements may have used any of our builds. Put on one zero, their energies agreed within 0.13 meV per atom in nine of ten, but about one magnetic run in fifty ended in another state."}, "notes": ["A learned potential took the relaxation's first steps, and DFT finished it. No distortion of lower symmetry was looked for, except any that an order of spins or orbitals brings, so the crystal may be unstable against one.", "The hull is built from a list of measured and predicted phases of these elements, in the same method. Most of those were relaxed by a learned potential and then loosely by DFT, which in a few left the potential's cell as it was.", "In our tests the cohesive energies of 22 transition metals missed by 0.4 eV per atom on average, and a compound carries its elements' errors in proportion.", "The states at the Fermi level are averaged over about 0.1 eV.", "A label such as Ti1 counts that element's sites, in the structure's order.", "Our list of phases has no other structure of this formula, so none was compared."], "values": {"formation_energy_eV_per_atom": -1.166, "energy_above_hull_meV_per_atom": 14, "cohesive_energy_eV_per_atom": 5.97, "band_gap_eV": 0.0, "states_at_fermi_level_per_eV_per_atom": 0.43, "unenhanced_sommerfeld_coefficient_mJ_per_K2_per_mol_of_atoms": 1.01, "density_g_per_cm3": 6.04, "volume_Å3_per_atom": 13.04, "magnetic_order": "none", "dimensions_of_bonding": 3, "is_polar": false, "nearest_neighbours_Å": {"Ti–N": 2.06, "Ti–C": 2.07, "Ti–In": 2.99}, "neighbours": {"Ti1": "6 N at 2.17 Å and 12 Ti (6 at 2.88 and 6 at 3.09 Å) [TiN₆ octahedron]", "Ti2": "6 C at 2.20 Å and 12 Ti (6 at 2.94 and 6 at 3.09 Å) [TiC₆ octahedron]", "Ti3": "3 N at 2.06 Å, 9 Ti (3 at 2.88 and 6 at 3.09 Å) and 3 In at 2.99 Å", "Ti4": "3 C at 2.07 Å, 9 Ti (3 at 2.94 and 6 at 3.09 Å) and 3 In at 3.02 Å", "In": "6 Ti (3 at 2.99 and 3 at 3.02 Å) and 6 In at 3.09 Å [anticuboctahedron]", "C": "6 Ti (3 at 2.07 and 3 at 2.20 Å) [CTi₆ octahedron, angles 87 to 97°]", "N": "6 Ti (3 at 2.06 and 3 at 2.17 Å) [NTi₆ octahedron, angles 86 to 97°]"}, "lowest_mixture_of_other_formulas": [{"formula": "Ti2InC", "space_group": "P6_3/mmc", "share_of_atoms": 0.583, "formation_energy_eV_per_atom": -0.794, "structure_is_from": "the Materials Project"}, {"formula": "Ti6CN5", "space_group": "C2/m", "share_of_atoms": 0.25, "formation_energy_eV_per_atom": -1.805, "structure_is_from": "Alexandria"}, {"formula": "InTi4N3", "space_group": "P6_3/mmc", "share_of_atoms": 0.167, "formation_energy_eV_per_atom": -1.591, "structure_is_by_analogy": true}], "energy_above_that_mixture_meV_per_atom": 14}, "structure": {"cell": {"a": 3.094, "c": 18.877}, "sites": [["Ti", "1a", 0, 0, 0], ["Ti", "1b", 0, 0, 0.5], ["Ti", "2d", "1/3", "2/3", 0.1198], ["Ti", "2d", "1/3", "2/3", 0.3761], ["In", "2c", 0, 0, 0.2471], ["C", "2d", "1/3", "2/3", 0.5685], ["N", "2d", "1/3", "2/3", 0.9345]], "relaxed_in": "r²SCAN", "before_relaxation": {"source": "a calculated one from the Open Quantum Materials Database", "space_group": "P-3m1", "cell": {"a": 3.105, "c": 18.87}, "sites": [["Ti", "1a", 0, 0, 0], ["Ti", "1b", 0, 0, 0.5], ["Ti", "2d", "1/3", "2/3", 0.1199], ["Ti", "2d", "1/3", "2/3", 0.3762], ["In", "2c", 0, 0, 0.2474], ["C", "2d", "1/3", "2/3", 0.5681], ["N", "2d", "1/3", "2/3", 0.9344]]}}, "notes_on_the_results": {"notes": ["Through its 0 to 6 C and 0 to 6 N, each Ti shares edges with 3 to 12 Ti, and corners with 6 to 9 Ti (Ti–N/C–Ti 97 to 175°). That count leaves out In.", "The formation energy is relative to ω-Ti (lower in r²SCAN than its usual form), tetragonal In, graphite and N₂ molecules.", "No lower state came from starting with parallel or opposed spins."]}, "run_times": {"relaxation_and_ground_state": ["The learned potential PET-MAD, first guess at the structure, which DFT may not use (12 atoms): 10 s on 4 vCPUs (Intel Xeon).", "r²SCAN single point, 8 runs (12 atoms): from 8 s (288 k-points, light settings) to 20 s (242 k-points, spin-polarised, light settings) on 4 vCPUs (AMD EPYC), summing to 2.0 min.", "r²SCAN single point, 3 runs (24 atoms, spin-polarised, light settings): from 10 s (121 k-points) to 22 s (144 k-points) on 16 vCPUs (AMD EPYC), summing to 51 s.", "r²SCAN relaxation, 2 runs (12 atoms): 11 s (288 k-points, 5 steps) and 14 s (729 k-points, 4 steps) on 16 vCPUs (AMD EPYC).", "r²SCAN single point with band energies (12 atoms, 441 k-points, bands at 192 k-points): 13 s on 16 vCPUs (AMD EPYC).", "Together these used 32 vCPU-minutes."]}}